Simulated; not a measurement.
{"formula": "HfTiMoCu", "space_group": "F-43m", "property": "optical response and colour of a metal", "method": {"name": "r²SCAN", "program": "dft", "known_error": "In our tests on 21 metals, its reflectance near 633 nm missed the measured one by 4 percentage points in the median, but by 19 to 28 in copper, TiN and AuAl₂, and in an earlier test by 38 in VN."}, "notes": ["The spectrum is that of independent particles, without local fields or spin–orbit coupling. The free electrons' damping isn't calculated, but taken as 0.1 eV. The transitions between bands are smeared by 0.1 eV, and their lifetimes, which would smooth peaks and dips, are left out.", "A reflectance is a flat surface's at normal incidence, and the colour is that of its mirror reflection in daylight. They and ε are means over polarisations. The film is free-standing and has that mean ε, and the sunlight is AM1.5G. The sphere is far smaller than the wavelength, and a value for a range is a mean over photon energy. The dip is the lowest clear local minimum from 390 to 750 nm, and its place is only rough.", "r²SCAN puts the filled d bands of Cu too high, so any transitions from them begin too low, in a true metal by some tenths of an eV.", "The lowest plasmon is taken as the first energy at which ε₁ rises through zero with an ε₂ under 2, or under 5 if that zero is sharp. The strongest peak of energy loss can lie far higher. Over 8 eV ε₁ often grazes zero, so the plasmon can be many eV wide, and another zero could have counted. Its energy hasn't been tested against measurement."], "values": {"unscreened_plasma_energy_of_free_electrons_eV": 4.5, "lowest_plasmon_eV": 14.79, "interband_onset_eV": null, "reflectance_percent": {"450 nm": 52, "550 nm": 58, "633 nm": 59, "650 nm": 60}, "permittivity_at_633_nm": {"ε1": -3.4, "ε2": 24}, "dip_in_reflectance": {"wavelength_nm": 480, "reflectance_percent": 47}, "interband_ε2": {"0.5 eV": 50, "0.75 eV": 71, "1 eV": 61, "1.25 eV": 37, "1.5 eV": 34, "2 eV": 24, "3 eV": 20, "5 eV": 8.5}, "plasmonic_quality_−ε1/ε2_at_633_nm": 0.14, "colour_CIELAB": {"L*": 80, "a*": 2, "b*": 6, "C*": 6}, "sunlight_absorbed_by_an_opaque_piece_percent": 38, "daylight_through_a_10_nm_film_percent": 21, "absorption_of_a_small_sphere_in_water_um2_per_um3": {"400 to 700 nm": 13, "700 to 1350 nm": 3.9}, "mean_interband_ε2_from_800_to_2500_nm": 52}, "structure": {"cell": {"a": 6.372}, "sites": [["Hf", "4a", 0, 0, 0], ["Ti", "4b", 0.5, 0.5, 0.5], ["Mo", "4c", 0.25, 0.25, 0.25], ["Cu", "4d", 0.75, 0.75, 0.75]], "relaxed_in": "r²SCAN", "starting_structure": "a calculated one from the Alexandria database"}, "ground_state": {"method": "r²SCAN", "program": "dft", "energy_above_hull_meV_per_atom": 71, "magnetic_order": "none"}, "notes_on_the_results": {"notes": ["The mean ε₁ first rises through zero at 0.54 eV, but with an ε₂ of 65 that is too damped to count as a plasmon. The lowest zero that is sharp, or has little loss, is the plasmon at 14.79 eV.", "Up to 8 eV, the mean ε₂ of the transitions between bands has local peaks of 71 at 0.8 eV and 21 at 2.9 eV. It is already over 1 at 0.3 eV, the lowest energy that is looked at, so no onset is given. A clear window, in which it stays under 1 just above the plasmon, is looked for only where the plasmon lies under 5 eV.", "Between 0.5 and 5 eV, a small sphere of it in water absorbs with its most prominent peak at 2.52 eV, where its cross-section for each volume is 16 μm² per μm³ and ε is 0.70 + 16i. By 5 eV that cross-section has risen further, to 62. The sphere's plasmon needs ε₁ near −3.5 and a small ε₂."]}, "run_times": {"this_property": ["r²SCAN single point with independent-particle optics (4 atoms, 1,024 k-points, 73 bands, k·p interpolation between the k-points): 18 s on 4 vCPUs (Intel Xeon)."]}}